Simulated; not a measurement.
{"formula": "Pb3ZrTi2O9", "space_group": "Cm", "property": "point defect", "of": {"defect": "F on O's site", "site": ["O", "2a", 0.1192, 0, 0.6615]}, "method": {"name": "HSE06 supercell at one k-point, with the atoms held where r²SCAN left them after a search in PBEsol, and corrected for its size", "program": "VASP 6.6.1, with our DFT code for the band gap and the permittivities, and pydefect 0.10.1 for the correction"}, "notes": ["Charges from +1 to −1 were calculated, in a supercell of 90 atoms whose images lie 10.3 Å apart. There, at one mean-value k-point, away from Γ, VASP relaxed ten defect structures with PBEsol, and then, with r²SCAN, the best at each charge that the defect held. A relaxation stops, often at its first step in the second functional, once it is predicted to gain under 4 meV more in the first or 8 meV in the second, and that gain is counted. One that runs out of steps may have up to 50 meV left. The size correction (after Kumagai and Oba) uses a static permittivity of 22 to 172 by axis. Of three sites it is on the one that is lowest at a charge of +1, by 0.25 and 0.37 eV in PBEsol. Its other charges were started only there, and on another site its levels may differ. Of the six sites that O has, only three were calculated.", "Only the nearest neighbours are listed, so longer bonds may be left out.", "In such a compound of Pb and Ti, HSE06's gap may be too wide as well as too narrow, and the levels' depths err with it.", "The remaining notes are on the crystal's structure and ground state.", "The gap in r²SCAN is typically 20 to 30% too narrow, by our tests."], "caution": "Some of these results are doubtful; see the notes after them.", "structure": {"cell": {"a": 10.277, "b": 5.603, "c": 7.035, "beta": 85.87}, "sites": [["Pb", "2a", 0, 0, 0], ["Pb", "2a", 0.3346, 0, 0.3257], ["Pb", "2a", 0.6577, 0, 0.6918], ["Zr", "2a", 0.976, 0, 0.4957], ["Ti", "2a", 0.3055, 0, 0.8242], ["Ti", "2a", 0.6511, 0, 0.1651], ["O", "2a", 0.1192, 0, 0.6615], ["O", "2a", 0.4409, 0, -0.0332], ["O", "2a", 0.7878, 0, 0.3039], ["O", "4b", 0.0345, 0.2623, 0.297], ["O", "4b", 0.1962, 0.2527, -0.0254], ["O", "4b", 0.358, 0.2449, 0.6414]], "relaxed_in": "r²SCAN", "starting_structure": "a calculated one from the Materials Project"}, "values": {"host_band_gap_eV": 3.38, "stable_charges": null, "transition_levels": [{"charges": "+1/0", "above_valence_band_eV": null, "below_conduction_band_eV": null}]}, "ground_state": {"method": "r²SCAN", "program": "our DFT code", "energy_above_hull_meV_per_atom": 20, "magnetic_order": "none"}, "notes_on_the_results": {"notes": ["VASP then ran HSE06 on two of the defect's structures and on the perfect cell, with the atoms held. Those are the states that were stable in r²SCAN or might become so, and the hybrid hasn't tested any other charge. The valence-band top is the perfect cell's highest level, moved by r²SCAN's step from its k-point to the true top, and the gap of 3.4 eV is HSE06's by our DFT code. These values leave out spin–orbit coupling, which narrows the ground state's gap by 0.03 eV.", "The study in r²SCAN has these doubts. An electron traps itself beside it by 0.19 eV, and in the perfect crystal by 0.20 eV, so the defect hardly binds it, and the energy and levels at a charge of 0 aren't counted. The hybrid ran only on its structures, so a level beside a charge of 0 isn't settled here either.", "As the Fermi level rises through the gap, the defect's charge seems to go from +1 to 0. (+1/0) isn't settled, and came out 3.15 eV above the valence-band top and 0.23 eV below the conduction-band bottom. No negative state was found to be stable in the gap (but no starting structure put a second electron into the first one's distortion).", "Counting from the valence-band top, the study from r²SCAN's energies, in the same gap, has (+1/0) at 3.20 eV. That study's energy at a charge of 0 isn't plain r²SCAN's, whose self-interaction tends to spread a carrier. The trapped electron's energy is taken from its orbital, as calculated in the same structure without that carrier. Not all of that study's levels are settled.", "At a charge of +1, it has 1 Zr at 2.09 Å and 1 Ti at 2.50 Å, where O had 1 Zr at 1.94 Å and 1 Ti at 2.30 Å. At a charge of 0, with one unpaired electron and 67% of the atoms' spin on one Ti, it has 1 Zr at 2.11 Å and 1 Ti at 2.53 Å, where O had 1 Zr at 1.94 Å and 1 Ti at 2.30 Å.", "At a charge of 0, HSE06 leaves a force of 0.9 eV/Å, net of any in the perfect cell, on an atom, so that state might gain up to some tenths of an eV by relaxing.", "At a charge of −1 the extra electrons spread widely from each of the search's usual starting structures that settled in PBEsol, whose conduction band lies too low. So three distorted starting structures were relaxed again at a k-point where that band lies 0.19 eV higher. None gave a settled structure with those electrons localised in the gap. A DX centre isn't ruled out."], "on_the_method": {"known_error": "Twenty donors' levels were 0.13 eV from measured ones on average, but the eight deeper than 0.1 eV were 0.3 off and the worst 1.2."}}, "run_times": {"this_property": ["Our DFT code, r²SCAN single point (15 atoms, 48 k-points): 14 s on 4 vCPUs (Intel Xeon).", "Our DFT code, HSE06 single point with band energies (15 atoms, 48 k-points, bands at 4 k-points): 63 s on 16 vCPUs (AMD EPYC).", "Our DFT code, r²SCAN single point with band energies (15 atoms, 90 k-points, bands at 4 k-points): 22 s on 4 vCPUs (Intel Xeon).", "Our DFT code, r²SCAN DFPT Γ-point phonons, permittivity and Born charges with their ground state (15 atoms, 48 k-points, further k-points of its own for the field's response): 40 s on 16 vCPUs (AMD EPYC).", "Our DFT code, r²SCAN DFPT Γ-point phonons with their ground state (15 atoms, 240 k-points): 98 s on 16 vCPUs (AMD EPYC).", "pydefect, finite-size charge corrections, 13 runs: 2 to 4 s each on 4 vCPUs (AMD EPYC), summing to 37 s.", "Its runs, timed or not, include those on the perfect crystal, and the semilocal search for the defect's structures."]}}